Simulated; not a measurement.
{"formula": "YSc3Mg2", "space_group": "P4/mmm", "property": "plasma frequency and Fermi velocity", "method": {"name": "r²SCAN", "program": "The DFT code and BoltzTraP2 26.3.1", "known_error": "In our tests on 28 metals, its plasma frequencies missed the measured ones by 13% in the median and were mostly too high, most of all in the magnets Fe and FeSn, at 1.7 and 2.6 times the measured."}, "notes": ["BoltzTraP2 interpolated the bands from 2106 irreducible k-points. The sums over the Fermi surface are at 300 K, without spin–orbit coupling, averaged over magnetic domains. The plasma frequency is Drude's, unscreened. All electrons are taken to have one mean free path λ, which isn't calculated. Correlations that make electrons heavier are left out.", "These are the figures of the magnetic order that is given, and can change much with that order."], "caution": "The crystal's structure or ground state is in some doubt; see the notes after the results.", "values": {"plasma_frequency_eV": 2.25, "rms_fermi_velocity_1e5_m_per_s": 2.18, "resistivity_times_mean_free_path_1e-16_ohm_m2": 23.5, "lowest_plasma_frequency_eV": 1.94, "highest_plasma_frequency_eV": 2.39, "resistivity_times_mean_free_path_along_best_axis_1e-16_ohm_m2": 21.8, "resistivity_times_mean_free_path_along_worst_axis_1e-16_ohm_m2": 28.0}, "structure": {"cell": {"a": 3.54, "c": 12.115}, "sites": [["Y", "1a", 0, 0, 0], ["Sc", "1d", 0.5, 0.5, 0.5], ["Sc", "2h", 0.5, 0.5, 0.1935], ["Mg", "2g", 0, 0, 0.3481]], "relaxed_in": "r²SCAN", "starting_structure": "a calculated one from the Alexandria database"}, "ground_state": {"method": "r²SCAN", "program": "dft", "energy_above_hull_meV_per_atom": 56, "magnetic_order": "antiferromagnetic"}, "notes_on_the_results": {"notes": ["The plasma frequency is 2.39 eV in the ab plane and 1.94 along c, with a root mean square of 2.25. On their own k-mesh, these sums have 1.03 states per eV and atom at the Fermi level.", "The resistivity times λ is 21.8 × 10⁻¹⁶ Ω m² in the ab plane and 28.0 along c, with a harmonic mean of 23.5.", "The remaining notes are on the crystal's structure and ground state.", "DFT often gives a metal weak moments that the real one lacks, so this one's may not be real.", "In its magnetic order, a distortion strains the crystal by up to 0.6%, which is averaged out in the structure that is given."]}, "run_times": {"this_property": ["r²SCAN single point with band energies, 11 runs (12 atoms, 300 k-points, spin-polarised): from 44 s (bands at 54 k-points) to 84 s (bands at 854 k-points) on 16 vCPUs (AMD EPYC), summing to 12 min.", "BoltzTraP2, band interpolation and Boltzmann transport, 5 runs (12 atoms, 22 bands): from 3 s (132 irreducible k-points) to 27 s (2,106 irreducible k-points) on 4 vCPUs, summing to 54 s.", "Together these used 3.2 vCPU-hours."]}}